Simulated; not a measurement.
{"material": "amorphous Ba₂Lu₂O₅ on GaN", "family": "amorphous insulators on GaN and silicon carbide", "design": {"channel": "GaN", "host": "Lu", "guest": "Ba", "share": 0.5, "nitrogen": 0}, "what": "one periodic stack of amorphous Ba₂Lu₂O₅ and GaN(0001), with two interfaces", "formula": "Ba22Ga120Lu22H18N120O64", "method": "Quenched from the melt with the learned potential PET-MAD, and partly relaxed in r²SCAN with the channel's inner planes held. The barriers use this stack's line-up, HSE06 edges for the channel, and dielectric-dependent PBE0 edges for the vibrating glass. The channel is two mirrored halves, whose backs are capped with hydrogen and face each other across a gap.", "check_against_measurements": {"summary": "Barriers for holes were compared with 18 photoemission values from three groups, mostly of simple oxides on GaN. A change of insulator within one group's values was 0.63 eV off, against 1.03 eV for predicting no change, but among the metal oxides alone it was hardly better than predicting no change. Barriers for electrons failed the same check (1.6 eV off, no better than no change), and oxynitrides, the interface's own dipole and the other properties are unchecked.", "properties": {"barrier for holes": {"bar": "missed, with an error in a change of 0.63 eV, where 0.5 was allowed and predicting no change gives 1.03", "least_change_taken_as_resolved": "0.65 eV"}}, "failed": {"barrier for electrons": "an error in a change of 1.63 eV, against a bar of 0.50 and 1.60 for predicting no change"}}, "known_limit": "Against 12 measured cases on GaN and SiC, ten of this method's conduction edges were within about 0.8 eV, as often high as low. MgO's was about 3 eV too low, and that of an oxide of Al and Ti 1.5 eV too high. So a change in the barrier for electrons between insulators was no better than predicting none.", "caveats": ["By our own rule, a cell is partly crystallised if its cations' strongest Bragg peak is over half a perfect crystal's. Glassy ones have 0.15 to 0.4 of it, and some lie between.", "The hybrid's gaps of these glasses can miss those of real films by about 2 eV either way. Silica's is 9.9 eV against a measured 8.9 (Afanas'ev and Stesmans, 2000), and MgO's barriers on GaN are 2.3 eV for holes and 0.1 for electrons, against a measured 1.2 and 2.8 (Supardan and colleagues, 2019)."], "quench_ps": 13.8, "partly_crystallised": false, "strongest_bragg_peak_of_the_cations": 0.232, "barriers_ev": {"electrons": 1.653, "holes": 0.061}, "r2scan_gap_at_one_k_point_ev": 1.32, "largest_force_left_ev_angstrom": 0.062, "structure_from_learned_potential": {"lattice_angstrom": [[9.567, 5.524, 0.0], [-9.567, 5.524, 0.0], [0.0, 0.0, 49.937]], "sites_fractional": [["Ga", 0.995, 0.4967, 0.5639], ["Ga", 0.1754, 0.8341, 0.5527], ["Ga", 0.9878, 0.9785, 0.5588], ["Ga", 0.1683, 0.3377, 0.564], ["Ga", 0.3348, 0.668, 0.5631], ["Ga", 0.327, 0.1623, 0.5652], ["Ga", 0.5025, 0.5095, 0.5613], ["Ga", 0.6665, 0.8322, 0.5516], ["Ga", 0.5156, 0.0107, 0.5646], ["Ga", 0.6633, 0.3427, 0.5636], ["Ga", 0.8415, 0.6884, 0.5613], ["Ga", 0.8392, 0.1655, 0.5626], ["N", 0.1651, 0.6614, 0.5492], ["N", 0.3431, 0.0038, 0.55], ["N", 0.1571, 0.1592, 0.5512], ["N", 0.3328, 0.503, 0.5488], ["N", 0.5002, 0.8365, 0.5491], ["N", 0.4919, 0.3328, 0.5504], ["N", 0.6722, 0.6689, 0.5462], ["N", 0.8338, 0.0, 0.5471], ["N", 0.6751, 0.1775, 0.55], ["N", 0.8344, 0.512, 0.551], ["N", 0.0108, 0.8322, 0.5447], ["N", 0.0017, 0.3351, 0.5494], ["Ga", 0.1656, 0.6625, 0.5092], ["Ga", 0.3376, 0.0042, 0.5096], ["Ga", 0.1666, 0.1672, 0.511], ["Ga", 0.3327, 0.4997, 0.5101], ["Ga", 0.4967, 0.8337, 0.5091], ["Ga", 0.4992, 0.333, 0.5108], ["Ga", 0.6669, 0.6639, 0.5077], ["Ga", 0.8356, 0.0033, 0.508], ["Ga", 0.6685, 0.1689, 0.5108], ["Ga", 0.8336, 0.5011, 0.5109], ["Ga", 0.9995, 0.8327, 0.5068], ["Ga", 0.0008, 0.3336, 0.5105], ["N", 0.0, 0.5, 0.497], ["N", 0.1667, 0.8333, 0.497], ["N", 0.0, 0.0, 0.497], ["N", 0.1667, 0.3333, 0.497], ["N", 0.3333, 0.6667, 0.497], ["N", 0.3333, 0.1667, 0.497], ["N", 0.5, 0.5, 0.497], ["N", 0.6667, 0.8333, 0.497], ["N", 0.5, 0.0, 0.497], ["N", 0.6667, 0.3333, 0.497], ["N", 0.8333, 0.6667, 0.497], ["N", 0.8333, 0.1667, 0.497], ["Ga", 0.0, 0.5, 0.4578], ["Ga", 0.1667, 0.8333, 0.4578], ["Ga", 0.0, 0.0, 0.4578], ["Ga", 0.1667, 0.3333, 0.4578], ["Ga", 0.3333, 0.6667, 0.4578], ["Ga", 0.3333, 0.1667, 0.4578], ["Ga", 0.5, 0.5, 0.4578], ["Ga", 0.6667, 0.8333, 0.4578], ["Ga", 0.5, 0.0, 0.4578], ["Ga", 0.6667, 0.3333, 0.4578], ["Ga", 0.8333, 0.6667, 0.4578], ["Ga", 0.8333, 0.1667, 0.4578], ["N", 0.1667, 0.6667, 0.445], ["N", 0.3333, 1.0, 0.445], ["N", 0.1667, 0.1667, 0.445], ["N", 0.3333, 0.5, 0.445], ["N", 0.5, 0.8333, 0.445], ["N", 0.5, 0.3333, 0.445], ["N", 0.6667, 0.6667, 0.445], ["N", 0.8333, 1.0, 0.445], ["N", 0.6667, 0.1667, 0.445], ["N", 0.8333, 0.5, 0.445], ["N", 0.0, 0.8333, 0.445], ["N", 1.0, 0.3333, 0.445], ["Ga", 0.1667, 0.6667, 0.4058], ["Ga", 0.3333, 1.0, 0.4058], ["Ga", 0.1667, 0.1667, 0.4058], ["Ga", 0.3333, 0.5, 0.4058], ["Ga", 0.5, 0.8333, 0.4058], ["Ga", 0.5, 0.3333, 0.4058], ["Ga", 0.6667, 0.6667, 0.4058], ["Ga", 0.8333, 1.0, 0.4058], ["Ga", 0.6667, 0.1667, 0.4058], ["Ga", 0.8333, 0.5, 0.4058], ["Ga", 0.0, 0.8333, 0.4058], ["Ga", 1.0, 0.3333, 0.4058], ["N", 0.0, 0.5, 0.393], ["N", 0.1667, 0.8333, 0.393], ["N", 0.0, 0.0, 0.393], ["N", 0.1667, 0.3333, 0.393], ["N", 0.3333, 0.6667, 0.393], ["N", 0.3333, 0.1667, 0.393], ["N", 0.5, 0.5, 0.393], ["N", 0.6667, 0.8333, 0.393], ["N", 0.5, 0.0, 0.393], ["N", 0.6667, 0.3333, 0.393], ["N", 0.8333, 0.6667, 0.393], ["N", 0.8333, 0.1667, 0.393], ["Ga", 0.0, 0.5, 0.3538], ["Ga", 0.1667, 0.8333, 0.3538], ["Ga", 0.0, 0.0, 0.3538], ["Ga", 0.1667, 0.3333, 0.3538], ["Ga", 0.3333, 0.6667, 0.3538], ["Ga", 0.3333, 0.1667, 0.3538], ["Ga", 0.5, 0.5, 0.3538], ["Ga", 0.6667, 0.8333, 0.3538], ["Ga", 0.5, 0.0, 0.3538], ["Ga", 0.6667, 0.3333, 0.3538], ["Ga", 0.8333, 0.6667, 0.3538], ["Ga", 0.8333, 0.1667, 0.3538], ["N", 0.1667, 0.6667, 0.341], ["N", 0.3333, 1.0, 0.341], ["N", 0.1667, 0.1667, 0.341], ["N", 0.3333, 0.5, 0.341], ["N", 0.5, 0.8333, 0.341], ["N", 0.5, 0.3333, 0.341], ["N", 0.6667, 0.6667, 0.341], ["N", 0.8333, 1.0, 0.341], ["N", 0.6667, 0.1667, 0.341], ["N", 0.8333, 0.5, 0.341], ["N", 0.0, 0.8333, 0.341], ["N", 1.0, 0.3333, 0.341], ["H", 0.3333, 1.0, 0.3206], ["H", 0.1667, 0.1667, 0.3206], ["H", 0.3333, 0.5, 0.3206], ["H", 0.5, 0.8333, 0.3206], ["H", 0.6667, 0.6667, 0.3206], ["H", 0.6667, 0.1667, 0.3206], ["H", 0.8333, 0.5, 0.3206], ["H", 0.0, 0.8333, 0.3206], ["H", 1.0, 0.3333, 0.3206], ["Ga", 0.0035, 0.5043, 0.999], ["Ga", 0.1697, 0.8391, 0.0002], ["Ga", 0.0015, 0.0046, 0.9989], ["Ga", 0.1701, 0.3407, 0.0004], ["Ga", 0.3416, 0.6695, 0.0005], ["Ga", 0.3387, 0.1778, 0.9966], ["Ga", 0.5064, 0.5055, 0.9995], ["Ga", 0.6707, 0.834, 0.0116], ["Ga", 0.5058, 0.0061, 0.9999], ["Ga", 0.6692, 0.3386, 0.9994], ["Ga", 0.8414, 0.6718, 0.0004], ["Ga", 0.8372, 0.1722, 0.0005], ["N", 0.1725, 0.6715, 0.0118], ["N", 0.3372, 0.0075, 0.0115], ["N", 0.1689, 0.1704, 0.0115], ["N", 0.3397, 0.504, 0.0134], ["N", 0.5037, 0.8377, 0.014], ["N", 0.5026, 0.3379, 0.0124], ["N", 0.6728, 0.6678, 0.0143], ["N", 0.8373, 0.0045, 0.0138], ["N", 0.67, 0.1717, 0.0129], ["N", 0.8385, 0.5044, 0.013], ["N", 0.0051, 0.8412, 0.0129], ["N", 0.0031, 0.3391, 0.0132], ["Ga", 0.1665, 0.6668, 0.0515], ["Ga", 0.3336, 0.0019, 0.0512], ["Ga", 0.1681, 0.1673, 0.0511], ["Ga", 0.3342, 0.5001, 0.0521], ["Ga", 0.4969, 0.8339, 0.0535], ["Ga", 0.4998, 0.3328, 0.0514], ["Ga", 0.667, 0.6626, 0.0536], ["Ga", 0.8378, 0.0044, 0.0534], ["Ga", 0.6671, 0.1678, 0.0519], ["Ga", 0.8341, 0.4998, 0.0518], ["Ga", 0.0008, 0.8345, 0.0519], ["Ga", 0.001, 0.335, 0.052], ["N", 0.0, 0.5, 0.0648], ["N", 0.1667, 0.8333, 0.0648], ["N", 0.0, 0.0, 0.0648], ["N", 0.1667, 0.3333, 0.0648], ["N", 0.3333, 0.6667, 0.0648], ["N", 0.3333, 0.1667, 0.0648], ["N", 0.5, 0.5, 0.0648], ["N", 0.6667, 0.8333, 0.0648], ["N", 0.5, 0.0, 0.0648], ["N", 0.6667, 0.3333, 0.0648], ["N", 0.8333, 0.6667, 0.0648], ["N", 0.8333, 0.1667, 0.0648], ["Ga", 0.0, 0.5, 0.104], ["Ga", 0.1667, 0.8333, 0.104], ["Ga", 0.0, 0.0, 0.104], ["Ga", 0.1667, 0.3333, 0.104], ["Ga", 0.3333, 0.6667, 0.104], ["Ga", 0.3333, 0.1667, 0.104], ["Ga", 0.5, 0.5, 0.104], ["Ga", 0.6667, 0.8333, 0.104], ["Ga", 0.5, 0.0, 0.104], ["Ga", 0.6667, 0.3333, 0.104], ["Ga", 0.8333, 0.6667, 0.104], ["Ga", 0.8333, 0.1667, 0.104], ["N", 0.1667, 0.6667, 0.1168], ["N", 0.3333, 1.0, 0.1168], ["N", 0.1667, 0.1667, 0.1168], ["N", 0.3333, 0.5, 0.1168], ["N", 0.5, 0.8333, 0.1168], ["N", 0.5, 0.3333, 0.1168], ["N", 0.6667, 0.6667, 0.1168], ["N", 0.8333, 1.0, 0.1168], ["N", 0.6667, 0.1667, 0.1168], ["N", 0.8333, 0.5, 0.1168], ["N", 0.0, 0.8333, 0.1168], ["N", 1.0, 0.3333, 0.1168], ["Ga", 0.1667, 0.6667, 0.156], ["Ga", 0.3333, 1.0, 0.156], ["Ga", 0.1667, 0.1667, 0.156], ["Ga", 0.3333, 0.5, 0.156], ["Ga", 0.5, 0.8333, 0.156], ["Ga", 0.5, 0.3333, 0.156], ["Ga", 0.6667, 0.6667, 0.156], ["Ga", 0.8333, 1.0, 0.156], ["Ga", 0.6667, 0.1667, 0.156], ["Ga", 0.8333, 0.5, 0.156], ["Ga", 0.0, 0.8333, 0.156], ["Ga", 1.0, 0.3333, 0.156], ["N", 0.0, 0.5, 0.1688], ["N", 0.1667, 0.8333, 0.1688], ["N", 0.0, 0.0, 0.1688], ["N", 0.1667, 0.3333, 0.1688], ["N", 0.3333, 0.6667, 0.1688], ["N", 0.3333, 0.1667, 0.1688], ["N", 0.5, 0.5, 0.1688], ["N", 0.6667, 0.8333, 0.1688], ["N", 0.5, 0.0, 0.1688], ["N", 0.6667, 0.3333, 0.1688], ["N", 0.8333, 0.6667, 0.1688], ["N", 0.8333, 0.1667, 0.1688], ["Ga", 0.0, 0.5, 0.208], ["Ga", 0.1667, 0.8333, 0.208], ["Ga", 0.0, 0.0, 0.208], ["Ga", 0.1667, 0.3333, 0.208], ["Ga", 0.3333, 0.6667, 0.208], ["Ga", 0.3333, 0.1667, 0.208], ["Ga", 0.5, 0.5, 0.208], ["Ga", 0.6667, 0.8333, 0.208], ["Ga", 0.5, 0.0, 0.208], ["Ga", 0.6667, 0.3333, 0.208], ["Ga", 0.8333, 0.6667, 0.208], ["Ga", 0.8333, 0.1667, 0.208], ["N", 0.1667, 0.6667, 0.2209], ["N", 0.3333, 1.0, 0.2209], ["N", 0.1667, 0.1667, 0.2209], ["N", 0.3333, 0.5, 0.2209], ["N", 0.5, 0.8333, 0.2209], ["N", 0.5, 0.3333, 0.2209], ["N", 0.6667, 0.6667, 0.2209], ["N", 0.8333, 1.0, 0.2209], ["N", 0.6667, 0.1667, 0.2209], ["N", 0.8333, 0.5, 0.2209], ["N", 0.0, 0.8333, 0.2209], ["N", 1.0, 0.3333, 0.2209], ["H", 0.3333, 1.0, 0.2413], ["H", 0.1667, 0.1667, 0.2413], ["H", 0.3333, 0.5, 0.2413], ["H", 0.5, 0.8333, 0.2413], ["H", 0.6667, 0.6667, 0.2413], ["H", 0.6667, 0.1667, 0.2413], ["H", 0.8333, 0.5, 0.2413], ["H", 0.0, 0.8333, 0.2413], ["H", 1.0, 0.3333, 0.2413], ["O", 0.1418, 0.2947, 0.7491], ["Lu", 0.5504, 0.0113, 0.7431], ["Lu", 0.3572, 0.0148, 0.9432], ["Lu", 0.3508, 0.4956, 0.9394], ["Ba", 0.6038, 0.3287, 0.7079], ["Ba", 0.9736, 0.6244, 0.8847], ["O", 0.8516, 0.6899, 0.9643], ["Ba", 0.1282, 0.1481, 0.6872], ["O", 0.684, 0.3567, 0.9631], ["O", 0.3994, 0.5333, 0.767], ["O", 0.5491, 0.2099, 0.7533], ["Ba", 0.4535, 0.3874, 0.6256], ["Lu", 0.1972, 0.672, 0.9435], ["O", 0.5084, 0.9898, 0.9636], ["O", 0.1927, 0.9633, 0.8434], ["O", 0.8523, 0.1418, 0.5988], ["O", 0.5257, 0.4911, 0.9098], ["O", 0.5931, 0.8417, 0.9017], ["O", 0.4905, 0.831, 0.7729], ["O", 0.1659, 0.838, 0.9623], ["Ba", 0.8236, 0.7709, 0.6995], ["O", 0.5307, 0.5348, 0.9634], ["O", 0.4441, 0.9471, 0.8639], ["O", 0.662, 0.3564, 0.6], ["O", 0.869, 0.5701, 0.7106], ["O", 0.1263, 0.653, 0.648], ["O", 0.8954, 0.8399, 0.5885], ["O", 0.3828, 0.3891, 0.8198], ["O", 0.7864, 0.4354, 0.9119], ["O", 0.4675, 0.8212, 0.6601], ["Ba", 0.6057, 0.8076, 0.6174], ["O", 0.3156, 0.8945, 0.741], ["O", 0.2825, 0.592, 0.709], ["Ba", 0.2365, 0.6595, 0.7614], ["O", 0.9764, 0.0021, 0.9614], ["O", 0.9829, 0.4733, 0.6007], ["Ba", 0.2582, 0.0875, 0.7519], ["O", 0.8048, 0.4441, 0.7984], ["O", 0.1273, 0.4477, 0.8053], ["O", 0.3682, 0.2229, 0.8698], ["Lu", 0.3245, 0.1765, 0.828], ["O", 0.7627, 0.1464, 0.7642], ["O", 0.6515, 0.6856, 0.6572], ["Ba", 0.9179, 0.6817, 0.6353], ["Lu", 0.381, 0.7558, 0.8843], ["Lu", 0.9162, 0.1182, 0.74], ["O", 0.4745, 0.128, 0.9094], ["O", 0.1661, 0.1316, 0.7983], ["Lu", 0.7925, 0.2856, 0.6155], ["O", 0.8712, 0.4157, 0.8535], ["Lu", 0.4579, 0.6415, 0.6775], ["O", 0.3486, 0.1869, 0.9595], ["Lu", 0.5977, 0.7448, 0.7518], ["O", 0.3632, 0.6745, 0.9635], ["O", 0.357, 0.2859, 0.7104], ["Ba", 0.2056, 0.4155, 0.8675], ["O", 0.0124, 0.9959, 0.7264], ["O", 0.2564, 0.5793, 0.9123], ["Lu", 0.8408, 0.3345, 0.9421], ["O", 0.2527, 0.823, 0.9109], ["Lu", 0.2258, 0.3497, 0.7895], ["Ba", 0.3386, 0.8675, 0.819], ["O", 0.3274, 0.6989, 0.5989], ["Lu", 0.642, 0.688, 0.8865], ["Ba", 0.5391, 0.6495, 0.8158], ["Lu", 0.1908, 0.5318, 0.6238], ["Ba", 0.6482, 0.4147, 0.8464], ["Ba", 0.6921, 0.1509, 0.8828], ["O", 0.748, 0.7473, 0.7769], ["O", 0.2228, 0.3128, 0.9135], ["Ba", 0.0553, 0.0938, 0.6174], ["O", 0.5307, 0.0656, 0.7021], ["O", 0.5515, 0.6124, 0.7158], ["Ba", 0.9663, 0.8705, 0.818], ["O", 0.4996, 0.1636, 0.8146], ["O", 0.2944, 0.1271, 0.601], ["Lu", 0.2953, 0.9968, 0.8815], ["O", 0.1782, 0.0247, 0.9154], ["O", 0.7457, 0.6821, 0.8503], ["O", 0.6935, 0.9294, 0.7265], ["O", 0.3077, 0.4815, 0.6522], ["Lu", 0.0041, 0.8593, 0.9389], ["O", 0.8476, 0.1669, 0.9643], ["Lu", 0.0418, 0.1954, 0.9382], ["Ba", 0.3239, 0.9144, 0.625], ["Lu", 0.0133, 0.5292, 0.8218], ["Ba", 0.2881, 0.8371, 0.6927], ["Lu", 0.6708, 0.241, 0.7869], ["O", 0.1889, 0.3556, 0.6003], ["Ba", 0.6636, 0.8971, 0.9483], ["O", 0.0514, 0.927, 0.6539], ["O", 0.183, 0.6496, 0.8529], ["O", 0.539, 0.5779, 0.5949], ["Lu", 0.6985, 0.5311, 0.9389], ["Lu", 0.3345, 0.4477, 0.7284], ["O", 0.0742, 0.7161, 0.7974], ["Ba", 0.0004, 0.4556, 0.6894], ["O", 0.8267, 0.7366, 0.9125], ["O", 0.0102, 0.5092, 0.9611], ["O", 0.453, 0.6348, 0.8629], ["O", 0.9021, 0.2226, 0.9131], ["Ba", 0.8725, 0.6231, 0.7624], ["O", 0.9398, 0.2031, 0.7021], ["O", 0.5441, 0.0161, 0.6003], ["Ba", 0.7062, 0.048, 0.6776], ["O", 0.7999, 0.3004, 0.6556], ["O", 0.1755, 0.3593, 0.964], ["Lu", 0.3814, 0.2625, 0.9116]]}, "structure_after_r2scan": {"lattice_angstrom": [[9.567, 5.524, 0.0], [-9.567, 5.524, 0.0], [0.0, 0.0, 49.937]], "sites_fractional": [["Ga", 0.9869, 0.4874, 0.5643], ["Ga", 0.1726, 0.8306, 0.5533], ["Ga", 0.9855, 0.9758, 0.5589], ["Ga", 0.1648, 0.3314, 0.5637], ["Ga", 0.3286, 0.6613, 0.5637], ["Ga", 0.3221, 0.1563, 0.5656], ["Ga", 0.4975, 0.5037, 0.5618], ["Ga", 0.6662, 0.8296, 0.5541], ["Ga", 0.5124, 0.0087, 0.5656], ["Ga", 0.6596, 0.3419, 0.5639], ["Ga", 0.8378, 0.6843, 0.561], ["Ga", 0.8391, 0.1624, 0.5629], ["N", 0.1598, 0.6565, 0.5495], ["N", 0.3411, 0.9999, 0.55], ["N", 0.1549, 0.155, 0.5506], ["N", 0.3294, 0.4994, 0.5488], ["N", 0.4983, 0.8335, 0.5504], ["N", 0.4874, 0.3283, 0.5503], ["N", 0.6673, 0.6648, 0.5465], ["N", 0.8316, 0.9966, 0.5469], ["N", 0.6731, 0.1749, 0.5506], ["N", 0.8307, 0.5084, 0.5507], ["N", 0.0087, 0.8293, 0.5448], ["N", 0.999, 0.3307, 0.549], ["Ga", 0.165, 0.6618, 0.5097], ["Ga", 0.3374, 0.0037, 0.5099], ["Ga", 0.1662, 0.1665, 0.511], ["Ga", 0.3324, 0.4994, 0.5103], ["Ga", 0.4973, 0.8337, 0.5101], ["Ga", 0.4982, 0.3324, 0.511], ["Ga", 0.6664, 0.6643, 0.5082], ["Ga", 0.8345, 0.0022, 0.5083], ["Ga", 0.6683, 0.1687, 0.5113], ["Ga", 0.8332, 0.5008, 0.511], ["Ga", 0.9996, 0.8327, 0.507], ["Ga", 0.0004, 0.333, 0.5105], ["N", 0.0, 0.5, 0.497], ["N", 0.1667, 0.8333, 0.497], ["N", 0.0, 0.0, 0.497], ["N", 0.1667, 0.3333, 0.497], ["N", 0.3333, 0.6667, 0.497], ["N", 0.3333, 0.1667, 0.497], ["N", 0.5, 0.5, 0.497], ["N", 0.6667, 0.8333, 0.497], ["N", 0.5, 0.0, 0.497], ["N", 0.6667, 0.3333, 0.497], ["N", 0.8333, 0.6667, 0.497], ["N", 0.8333, 0.1667, 0.497], ["Ga", 0.0, 0.5, 0.4578], ["Ga", 0.1667, 0.8333, 0.4578], ["Ga", 0.0, 0.0, 0.4578], ["Ga", 0.1667, 0.3333, 0.4578], ["Ga", 0.3333, 0.6667, 0.4578], ["Ga", 0.3333, 0.1667, 0.4578], ["Ga", 0.5, 0.5, 0.4578], ["Ga", 0.6667, 0.8333, 0.4578], ["Ga", 0.5, 0.0, 0.4578], ["Ga", 0.6667, 0.3333, 0.4578], ["Ga", 0.8333, 0.6667, 0.4578], ["Ga", 0.8333, 0.1667, 0.4578], ["N", 0.1667, 0.6667, 0.445], ["N", 0.3333, 1.0, 0.445], ["N", 0.1667, 0.1667, 0.445], ["N", 0.3333, 0.5, 0.445], ["N", 0.5, 0.8333, 0.445], ["N", 0.5, 0.3333, 0.445], ["N", 0.6667, 0.6667, 0.445], ["N", 0.8333, 1.0, 0.445], ["N", 0.6667, 0.1667, 0.445], ["N", 0.8333, 0.5, 0.445], ["N", 0.0, 0.8333, 0.445], ["N", 1.0, 0.3333, 0.445], ["Ga", 0.1667, 0.6667, 0.4058], ["Ga", 0.3333, 1.0, 0.4058], ["Ga", 0.1667, 0.1667, 0.4058], ["Ga", 0.3333, 0.5, 0.4058], ["Ga", 0.5, 0.8333, 0.4058], ["Ga", 0.5, 0.3333, 0.4058], ["Ga", 0.6667, 0.6667, 0.4058], ["Ga", 0.8333, 1.0, 0.4058], ["Ga", 0.6667, 0.1667, 0.4058], ["Ga", 0.8333, 0.5, 0.4058], ["Ga", 0.0, 0.8333, 0.4058], ["Ga", 1.0, 0.3333, 0.4058], ["N", 0.0, 0.5, 0.393], ["N", 0.1667, 0.8333, 0.393], ["N", 0.0, 0.0, 0.393], ["N", 0.1667, 0.3333, 0.393], ["N", 0.3333, 0.6667, 0.393], ["N", 0.3333, 0.1667, 0.393], ["N", 0.5, 0.5, 0.393], ["N", 0.6667, 0.8333, 0.393], ["N", 0.5, 0.0, 0.393], ["N", 0.6667, 0.3333, 0.393], ["N", 0.8333, 0.6667, 0.393], ["N", 0.8333, 0.1667, 0.393], ["Ga", 0.0, 0.5, 0.3538], ["Ga", 0.1667, 0.8333, 0.3538], ["Ga", 0.0, 0.0, 0.3538], ["Ga", 0.1667, 0.3333, 0.3538], ["Ga", 0.3333, 0.6667, 0.3538], ["Ga", 0.3333, 0.1667, 0.3538], ["Ga", 0.5, 0.5, 0.3538], ["Ga", 0.6667, 0.8333, 0.3538], ["Ga", 0.5, 0.0, 0.3538], ["Ga", 0.6667, 0.3333, 0.3538], ["Ga", 0.8333, 0.6667, 0.3538], ["Ga", 0.8333, 0.1667, 0.3538], ["N", 0.1667, 0.6667, 0.341], ["N", 0.3333, 1.0, 0.341], ["N", 0.1667, 0.1667, 0.341], ["N", 0.3333, 0.5, 0.341], ["N", 0.5, 0.8333, 0.341], ["N", 0.5, 0.3333, 0.341], ["N", 0.6667, 0.6667, 0.341], ["N", 0.8333, 1.0, 0.341], ["N", 0.6667, 0.1667, 0.341], ["N", 0.8333, 0.5, 0.341], ["N", 0.0, 0.8333, 0.341], ["N", 1.0, 0.3333, 0.341], ["H", 0.3333, 1.0, 0.3206], ["H", 0.1667, 0.1667, 0.3206], ["H", 0.3333, 0.5, 0.3206], ["H", 0.5, 0.8333, 0.3206], ["H", 0.6667, 0.6667, 0.3206], ["H", 0.6667, 0.1667, 0.3206], ["H", 0.8333, 0.5, 0.3206], ["H", 0.0, 0.8333, 0.3206], ["H", 1.0, 0.3333, 0.3206], ["Ga", 0.999, 0.4987, 0.9997], ["Ga", 0.167, 0.8359, 0.0003], ["Ga", 0.9989, 0.0005, 0.9989], ["Ga", 0.1672, 0.3365, 0.0002], ["Ga", 0.3351, 0.6664, 0.9996], ["Ga", 0.3361, 0.1748, 0.9972], ["Ga", 0.5026, 0.504, 0.9993], ["Ga", 0.6683, 0.8321, 0.0099], ["Ga", 0.5046, 0.0044, 0.9994], ["Ga", 0.6662, 0.3361, 0.9992], ["Ga", 0.8395, 0.6687, 0.0002], ["Ga", 0.8365, 0.1706, 0.0008], ["N", 0.1679, 0.6682, 0.0123], ["N", 0.3359, 0.0046, 0.0118], ["N", 0.1661, 0.1668, 0.0118], ["N", 0.336, 0.5022, 0.0131], ["N", 0.5006, 0.8344, 0.0133], ["N", 0.5005, 0.337, 0.0125], ["N", 0.6711, 0.6664, 0.014], ["N", 0.8352, 0.0017, 0.0138], ["N", 0.6685, 0.17, 0.0129], ["N", 0.835, 0.5011, 0.0132], ["N", 0.0025, 0.838, 0.0131], ["N", 0.0022, 0.3362, 0.0138], ["Ga", 0.1661, 0.6664, 0.0514], ["Ga", 0.3334, 0.0014, 0.051], ["Ga", 0.1675, 0.1668, 0.051], ["Ga", 0.3336, 0.5, 0.0517], ["Ga", 0.4969, 0.8335, 0.0528], ["Ga", 0.4997, 0.333, 0.0513], ["Ga", 0.667, 0.6632, 0.053], ["Ga", 0.8368, 0.0033, 0.053], ["Ga", 0.6668, 0.1677, 0.0516], ["Ga", 0.8336, 0.4994, 0.0517], ["Ga", 0.0005, 0.8342, 0.0518], ["Ga", 0.001, 0.3346, 0.0521], ["N", 0.0, 0.5, 0.0648], ["N", 0.1667, 0.8333, 0.0648], ["N", 0.0, 0.0, 0.0648], ["N", 0.1667, 0.3333, 0.0648], ["N", 0.3333, 0.6667, 0.0648], ["N", 0.3333, 0.1667, 0.0648], ["N", 0.5, 0.5, 0.0648], ["N", 0.6667, 0.8333, 0.0648], ["N", 0.5, 0.0, 0.0648], ["N", 0.6667, 0.3333, 0.0648], ["N", 0.8333, 0.6667, 0.0648], ["N", 0.8333, 0.1667, 0.0648], ["Ga", 0.0, 0.5, 0.104], ["Ga", 0.1667, 0.8333, 0.104], ["Ga", 0.0, 0.0, 0.104], ["Ga", 0.1667, 0.3333, 0.104], ["Ga", 0.3333, 0.6667, 0.104], ["Ga", 0.3333, 0.1667, 0.104], ["Ga", 0.5, 0.5, 0.104], ["Ga", 0.6667, 0.8333, 0.104], ["Ga", 0.5, 0.0, 0.104], ["Ga", 0.6667, 0.3333, 0.104], ["Ga", 0.8333, 0.6667, 0.104], ["Ga", 0.8333, 0.1667, 0.104], ["N", 0.1667, 0.6667, 0.1168], ["N", 0.3333, 1.0, 0.1168], ["N", 0.1667, 0.1667, 0.1168], ["N", 0.3333, 0.5, 0.1168], ["N", 0.5, 0.8333, 0.1168], ["N", 0.5, 0.3333, 0.1168], ["N", 0.6667, 0.6667, 0.1168], ["N", 0.8333, 1.0, 0.1168], ["N", 0.6667, 0.1667, 0.1168], ["N", 0.8333, 0.5, 0.1168], ["N", 0.0, 0.8333, 0.1168], ["N", 1.0, 0.3333, 0.1168], ["Ga", 0.1667, 0.6667, 0.156], ["Ga", 0.3333, 1.0, 0.156], ["Ga", 0.1667, 0.1667, 0.156], ["Ga", 0.3333, 0.5, 0.156], ["Ga", 0.5, 0.8333, 0.156], ["Ga", 0.5, 0.3333, 0.156], ["Ga", 0.6667, 0.6667, 0.156], ["Ga", 0.8333, 1.0, 0.156], ["Ga", 0.6667, 0.1667, 0.156], ["Ga", 0.8333, 0.5, 0.156], ["Ga", 0.0, 0.8333, 0.156], ["Ga", 1.0, 0.3333, 0.156], ["N", 0.0, 0.5, 0.1688], ["N", 0.1667, 0.8333, 0.1688], ["N", 0.0, 0.0, 0.1688], ["N", 0.1667, 0.3333, 0.1688], ["N", 0.3333, 0.6667, 0.1688], ["N", 0.3333, 0.1667, 0.1688], ["N", 0.5, 0.5, 0.1688], ["N", 0.6667, 0.8333, 0.1688], ["N", 0.5, 0.0, 0.1688], ["N", 0.6667, 0.3333, 0.1688], ["N", 0.8333, 0.6667, 0.1688], ["N", 0.8333, 0.1667, 0.1688], ["Ga", 0.0, 0.5, 0.208], ["Ga", 0.1667, 0.8333, 0.208], ["Ga", 0.0, 0.0, 0.208], ["Ga", 0.1667, 0.3333, 0.208], ["Ga", 0.3333, 0.6667, 0.208], ["Ga", 0.3333, 0.1667, 0.208], ["Ga", 0.5, 0.5, 0.208], ["Ga", 0.6667, 0.8333, 0.208], ["Ga", 0.5, 0.0, 0.208], ["Ga", 0.6667, 0.3333, 0.208], ["Ga", 0.8333, 0.6667, 0.208], ["Ga", 0.8333, 0.1667, 0.208], ["N", 0.1667, 0.6667, 0.2209], ["N", 0.3333, 1.0, 0.2209], ["N", 0.1667, 0.1667, 0.2209], ["N", 0.3333, 0.5, 0.2209], ["N", 0.5, 0.8333, 0.2209], ["N", 0.5, 0.3333, 0.2209], ["N", 0.6667, 0.6667, 0.2209], ["N", 0.8333, 1.0, 0.2209], ["N", 0.6667, 0.1667, 0.2209], ["N", 0.8333, 0.5, 0.2209], ["N", 0.0, 0.8333, 0.2209], ["N", 1.0, 0.3333, 0.2209], ["H", 0.3333, 1.0, 0.2413], ["H", 0.1667, 0.1667, 0.2413], ["H", 0.3333, 0.5, 0.2413], ["H", 0.5, 0.8333, 0.2413], ["H", 0.6667, 0.6667, 0.2413], ["H", 0.6667, 0.1667, 0.2413], ["H", 0.8333, 0.5, 0.2413], ["H", 0.0, 0.8333, 0.2413], ["H", 1.0, 0.3333, 0.2413], ["O", 0.0731, 0.2369, 0.7478], ["Lu", 0.4851, 0.9567, 0.7425], ["Lu", 0.3483, 0.0094, 0.9439], ["Lu", 0.3384, 0.492, 0.9388], ["Ba", 0.539, 0.2804, 0.7081], ["Ba", 0.937, 0.6214, 0.8792], ["O", 0.8492, 0.6808, 0.9642], ["Ba", 0.0622, 0.0869, 0.6879], ["O", 0.6765, 0.3503, 0.963], ["O", 0.3308, 0.4779, 0.7658], ["O", 0.4877, 0.1567, 0.7526], ["Ba", 0.4295, 0.3745, 0.6273], ["Lu", 0.1667, 0.6554, 0.9422], ["O", 0.5068, 0.991, 0.9632], ["O", 0.1359, 0.9306, 0.8454], ["O", 0.8421, 0.1251, 0.5985], ["O", 0.5099, 0.4798, 0.9101], ["O", 0.5614, 0.8291, 0.8992], ["O", 0.4255, 0.7771, 0.7727], ["O", 0.1605, 0.8334, 0.9629], ["Ba", 0.7557, 0.7114, 0.699], ["O", 0.5226, 0.5376, 0.9635], ["O", 0.3978, 0.9212, 0.8627], ["O", 0.6518, 0.3567, 0.6], ["O", 0.8133, 0.5207, 0.7096], ["O", 0.0869, 0.6162, 0.6481], ["O", 0.8845, 0.8322, 0.5879], ["O", 0.3053, 0.3485, 0.8212], ["O", 0.8022, 0.4556, 0.9144], ["O", 0.4139, 0.7779, 0.6585], ["Ba", 0.5795, 0.7797, 0.6199], ["O", 0.2502, 0.8433, 0.7408], ["O", 0.2209, 0.5458, 0.7089], ["Ba", 0.1701, 0.6078, 0.7608], ["O", 0.9693, 0.9891, 0.9618], ["O", 0.9588, 0.4486, 0.6003], ["Ba", 0.1974, 0.0388, 0.7521], ["O", 0.7482, 0.3989, 0.7967], ["O", 0.0569, 0.3988, 0.8026], ["O", 0.3351, 0.2014, 0.8688], ["Lu", 0.2666, 0.1401, 0.8278], ["O", 0.6959, 0.0856, 0.7647], ["O", 0.5841, 0.6278, 0.6569], ["Ba", 0.8842, 0.6351, 0.6333], ["Lu", 0.3424, 0.7298, 0.8823], ["Lu", 0.8487, 0.0613, 0.7396], ["O", 0.4496, 0.11, 0.9082], ["O", 0.1052, 0.0847, 0.7979], ["Lu", 0.7399, 0.2369, 0.6143], ["O", 0.8128, 0.3753, 0.8531], ["Lu", 0.3954, 0.5973, 0.6781], ["O", 0.3455, 0.1799, 0.9606], ["Lu", 0.5276, 0.6877, 0.7506], ["O", 0.3388, 0.6663, 0.9629], ["O", 0.2888, 0.2258, 0.7108], ["Ba", 0.1686, 0.3889, 0.8663], ["O", 0.9418, 0.9349, 0.7263], ["O", 0.2375, 0.5707, 0.9125], ["Lu", 0.829, 0.3237, 0.9412], ["O", 0.1878, 0.7959, 0.9092], ["Lu", 0.1575, 0.2996, 0.7884], ["Ba", 0.2767, 0.8303, 0.8182], ["O", 0.3092, 0.6819, 0.5996], ["Lu", 0.6119, 0.6717, 0.8857], ["Ba", 0.4766, 0.6076, 0.8144], ["Lu", 0.1596, 0.5059, 0.6231], ["Ba", 0.5968, 0.3809, 0.8439], ["Ba", 0.654, 0.1138, 0.8809], ["O", 0.6787, 0.6924, 0.7759], ["O", 0.2079, 0.31, 0.9128], ["Ba", 0.0399, 0.0736, 0.6183], ["O", 0.4641, 0.017, 0.7012], ["O", 0.4854, 0.5522, 0.7149], ["Ba", 0.9106, 0.835, 0.8168], ["O", 0.4403, 0.1288, 0.8132], ["O", 0.2788, 0.109, 0.6006], ["Lu", 0.2568, 0.9762, 0.8816], ["O", 0.1594, 0.0312, 0.9168], ["O", 0.7108, 0.6529, 0.8502], ["O", 0.6236, 0.8736, 0.7252], ["O", 0.2514, 0.435, 0.6531], ["Lu", 0.9939, 0.8473, 0.9373], ["O", 0.8499, 0.1655, 0.965], ["Lu", 0.0326, 0.1793, 0.9375], ["Ba", 0.3006, 0.8906, 0.6262], ["Lu", 0.9516, 0.4834, 0.8208], ["Ba", 0.2197, 0.7924, 0.6923], ["Lu", 0.6114, 0.1931, 0.786], ["O", 0.1799, 0.3418, 0.5996], ["Ba", 0.6686, 0.9066, 0.944], ["O", 0.0239, 0.888, 0.6519], ["O", 0.1418, 0.6126, 0.8513], ["O", 0.5264, 0.5655, 0.5956], ["Lu", 0.6891, 0.5289, 0.9387], ["Lu", 0.2652, 0.3911, 0.7273], ["O", 0.012, 0.6757, 0.7985], ["Ba", 0.9446, 0.4048, 0.6887], ["O", 0.7991, 0.7355, 0.9134], ["O", 0.9977, 0.4902, 0.9627], ["O", 0.4188, 0.6098, 0.8628], ["O", 0.8685, 0.1839, 0.9136], ["Ba", 0.8172, 0.5835, 0.7617], ["O", 0.8747, 0.15, 0.7018], ["O", 0.539, 0.0257, 0.6019], ["Ba", 0.6442, 0.0045, 0.6776], ["O", 0.7412, 0.2545, 0.6544], ["O", 0.1718, 0.3436, 0.9639], ["Lu", 0.36, 0.2511, 0.9099]]}, "definitions": "The barrier for holes is the channel's valence edge less the insulator's, and that for electrons is the insulator's conduction edge less the channel's. By our own rule, the glass's valence edge passes over one filled level for every 20 anions, which in oxides usually puts it 0.2 to 0.7 eV under the highest, and with nitrogen can put it further. Its conduction edge passes over up to as many empty levels that are spread over fewer than ten atoms.", "run_times": ["r²SCAN and HSE06 on the channel's crystal (4 atoms): 11 s on 16 vCPUs (Intel Xeon).", "melt, quench and vibrations of the glass with PET-MAD, 6 runs (90 atoms): 1,459 to 2,701 s each on 4 vCPUs (AMD EPYC).", "r²SCAN relaxation of the glass in the DFT code, 6 runs (90 atoms): 147 to 677 s each on 16 vCPUs (AMD EPYC, Intel Xeon).", "levels of the glass in the DFT code, once with HSE06 and twice with dielectric-dependent PBE0, 6 runs (90 atoms): 462 to 1,016 s each on 16 vCPUs (AMD EPYC, Intel Xeon).", "melt and quench of the insulator on the channel with PET-MAD, 10 runs (276 atoms): 1,076 to 1,989 s each on 16 vCPUs (AMD EPYC).", "r²SCAN relaxation of the stack in the DFT code, 10 runs (366 atoms): 608 to 1,109 s each on 16 vCPUs (AMD EPYC, Intel Xeon)."]}